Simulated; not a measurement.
{"formula": "K4Pa3NpN8", "space_group": "R-3m", "property": "refractive index and optical absorption", "method": {"name": "r²SCAN by independent particles, moved to HSE06's gap, without excitons, local fields, phonons or spin–orbit coupling", "program": "dft", "known_error": "We have no test on magnets, and in our tests on 54 other crystals with direct gaps over 1.2 eV, it missed the refractive index measured below the gap by 3% on average."}, "notes": ["Spin–orbit coupling, which is left out, splits a partly filled f shell, and may change the gap and this spectrum markedly.", "The onsets share the error of HSE06's gap. We have no test on such magnets, and in our tests on four magnetic dioxides of actinides HSE06 missed the measured gap by 0.3 eV on average.", "Coordinates of k are in the reciprocal axes of the conventional cell.", "The remaining notes are on the crystal's structure and ground state.", "Few compounds of Pa have been made, so a missing competing phase is likelier than usual.", "A partly filled 5f shell has several states in r²SCAN, and a calculation can end in one that is up to 0.1 eV per atom above the lowest, with another gap and another ranking of the magnetic orders.", "The ground state's moments on neptunium are the spins alone, without the orbital moments that spin–orbit coupling brings. The real moments on neptunium, and their order, may be quite different, or they may vanish.", "r²SCAN puts the filled 5f levels of neptunium too high and the empty ones too low, so the real gap may be much wider than r²SCAN's.", "With spin–orbit coupling a gap in r²SCAN is usually too narrow, so it needn't be nearer the real one than the gap without.", "r²SCAN can choose the wrong magnetic order, or give one to a crystal that really has none."], "caution": "Some of these results are doubtful; see the notes after them.", "values": {"refractive_index_at_long_wavelengths": 2.34, "electronic_permittivity": 5.48, "refractive_index_at_589_nm": 2.46, "refractive_index_at_589_nm_by_polarisation": {"across c": 2.61, "along c": 2.14}, "birefringence_at_long_wavelengths": 0.423, "birefringence_at_589_nm": 0.498, "abbe_number": null, "onset_of_direct_absorption_at_1_per_μm_eV": 2.8, "onset_above_band_gap_eV": 0.51, "onset_of_direct_absorption_at_10_per_μm_eV": 3.44, "direct_absorption_at_589_nm_per_μm": 0, "efficiency_of_an_ideal_solar_cell_0.5_μm_thick_by_direct_absorption_percent": 6.9}, "structure": {"cell": {"a": 7.167, "c": 19.125}, "sites": [["K", "3a", 0, 0, 0], ["K", "9e", 0.5, 0, 0], ["Pa", "9d", 0.5, 0, 0.5], ["Np", "3b", 0, 0, 0.5], ["N", "6c", 0, 0, 0.2205], ["N", "18h", 0.1653, 0.8347, 0.5535]], "relaxed_in": "r²SCAN", "starting_structure": "a calculated one from the Alexandria database"}, "ground_state": {"method": "r²SCAN", "program": "dft", "energy_above_hull_meV_per_atom": 21, "magnetic_order": "ferromagnetic", "kind_of_order_is_decided_in_this_method": false}, "notes_on_the_results": {"notes": ["Every transition is moved up by 1.37 eV, which makes the least direct gap 2.40 eV, as in HSE06. The band gap in HSE06 is 2.30 eV, and without phonons nothing is absorbed between the two. The calculated cell is nearly 4 copies of a smaller one, whose bands it folds together, so the least direct gap here may be an indirect gap of that smaller cell.", "The transition across r²SCAN's least direct gap, at the zone-boundary point k = (0, 0, 1.5) in this cell's folded zone, is forbidden or nearly so: its Kane energy 2|p|²/m is under 0.01 eV. The first transition at that point whose mean Kane energy is 1 eV or more lies 1.83 eV higher.", "Direct absorption that is under 1 per μm, but can still matter in a thick piece, begins at the least direct gap of 2.40 eV.", "Some polarisation reaches 1 per μm at 2.58 eV, and at 3.20 eV all of them do, a spread of 0.62 eV. By axis, it is first reached at 2.60 eV across c and 3.08 eV along c. In between, the strongest absorption falls back to 0.32 per μm, at 2.70 eV.", "Up to 9 eV, the mean ε₂, smoothed by 0.1 eV, has a peak of 6.8 at 5.5 eV.", "The mean index rises by 0.1219 from 656 to 486 nm, for an Abbe number of 12.0, which doesn't count, since the crystal absorbs at or near those wavelengths.", "Sunlight (AM1.5G) offers 9.0 mA/cm² above the band gap of 2.30 eV, of which a film 500 nm thick on a mirror, with no reflection at its front, absorbs 3.8 by direct transitions. With only the radiative loss of a perfect absorber with that gap, a film's efficiency would be 6.9%. That is as uncertain as the absorption near the edge.", "The shift exceeds the gap that it corrects, so the strength of the absorption near the edge is uncertain. Where that absorption is strong, the index is uncertain too, even at long wavelengths. In a magnet one shift for all transitions is crude, and those within an ion's own shell, which colour many such crystals, are missing. Its magnetic order, with its orbitals, has less symmetry than the given structure, and so adds to any difference between polarisations. Domains, or warmth, would average that part out. With Pa and Np, spin–orbit coupling could lower the edge by anything from almost nothing to about 1.2 eV, and no value from this spectrum is corrected for that. If p, d or f levels of Pa and Np form a band edge, spin–orbit coupling mixes them, which can brighten a weak or forbidden transition, though not one that parity forbids, and can shrink the spread between polarisations. r²SCAN misplaces the f levels of Pa and Np, so the transitions from or to them are unreliable.", "The order of its spins splits polarisations that the given structure makes alike, so the spread of the onsets is unsure, and the birefringence may owe something to that order.", "The remaining notes are on the crystal's structure and ground state.", "The magnetic order is undecided, since an order that lay near or below parallel spins in rougher runs has no final run on this structure.", "A distortion to a lower symmetry strains the crystal by up to 0.9% and shifts atoms by up to 0.08 Å, which is averaged out in the structure that is given."]}, "run_times": {"this_property": ["HSE06 single point with band energies, 2 runs (16 atoms, 3×3×3 k-mesh, bands at 6 k-points, spin-polarised): 5.5 to 5.8 min each on 16 vCPUs (Intel Xeon).", "PBEsol+U single point, 2 runs (16 atoms, 2×2×2 k-mesh, spin-polarised): 41 to 54 s each on 4 vCPUs (Intel Xeon).", "PBEsol+U search for the lowest filling of the orbitals (16 atoms, 2×2×2 k-mesh, spin-polarised, light settings): 2.7 min on 4 vCPUs (Intel Xeon).", "r²SCAN single point with independent-particle optics, 2 runs (16 atoms, 135 k-points, spin-polarised): 1.8 min (1 k-point for the optics, 70 empty bands) and 28 min (105 empty bands, k·p interpolation between the k-points) on 16 vCPUs (Intel Xeon).", "Together these used 11 vCPU-hours."]}}